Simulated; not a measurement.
{"formula": "Li2MgPaS4", "space_group": "I-4m2", "property": "magnetic ground state among collinear orders", "method": {"name": "r²SCAN", "program": "dft", "known_error": "On compounds of Ce, Yb and the actinides in our tests, it told rightly whether a magnet has a net moment or is an antiferromagnet in 29 of 41, and gave moments to 30 of 43 that have no magnetic order. Its competing phases and elements may have used any of our builds. Put on one zero, their energies agreed within 0.13 meV per atom in nine of ten, but about one magnetic run in fifty ended in another state."}, "notes": ["The moments are spins alone, and a site's is that within a sphere whose radius is about 0.4 of its atom's shortest bond.", "A partly filled 5f shell has several states in r²SCAN, and a calculation can end in one that is up to 0.1 eV per atom above the lowest, with another gap and another ranking of the magnetic orders.", "The moments on protactinium are the spins alone, without the orbital moment, which opposes the spin and is usually as large or larger. The real moments on protactinium, and their order, may be quite different, or they may vanish.", "r²SCAN puts the filled 5f levels of protactinium too high and the empty ones too low, so the real gap may be much wider than r²SCAN's."], "caution": "Some of these results are doubtful; see the notes after them.", "values": {"magnetic_order": "antiferromagnetic", "kind_of_order_is_decided_in_this_method": true, "net_moment_μB_per_formula_unit": 0.0, "site_moments_μB": {"Pa": [0.93, -0.93]}, "list_of_orders": [{"order": "the ground state's order (spins opposed in all of the Pa–Pa pairs at 5.44 Å and half at 6.60 Å)", "energy_meV_per_magnetic_atom": -2.5}, {"order": "spins opposed in half of the Pa–Pa pairs at 5.44 Å and half at 6.60 Å", "energy_meV_per_magnetic_atom": -0.8}, {"order": "parallel spins", "energy_meV_per_magnetic_atom": 0}, {"order": "spins opposed in none of the Pa–Pa pairs at 5.44 Å and all at 6.60 Å", "energy_meV_per_magnetic_atom": 1.4}]}, "structure": {"cell": {"a": 5.44, "c": 10.725}, "sites": [["Li", "2a", 0, 0, 0], ["Li", "2c", 0, 0.5, 0.25], ["Mg", "2b", 0, 0, 0.5], ["Pa", "2d", 0, 0.5, 0.75], ["S", "4e", 0, 0, 0.2591], ["S", "4f", 0, 0.5, 0.5003]], "relaxed_in": "r²SCAN", "starting_structure": "a calculated one, made by putting other elements into a structure from the Materials Project or the Crystallography Open Database and relaxing it with the learned potential PET-OMat"}, "ground_state": {"method": "r²SCAN", "program": "dft", "energy_above_hull_meV_per_atom": null}, "notes_on_the_results": {"notes": ["By their coarse meshes of k-points, the list's energies can be several meV off.", "Spins are opposed in all of the Pa–Pa pairs at 5.44 Å and in half at 6.60 Å. The spins form alternating (110) layers, 3.8 Å apart. The pairs that S bridges at over 140° are Pa–S–Pa at 5.44 Å (176°), all opposed.", "This is the lowest state found from five collinear starts. The list's distances and energies, per Pa, are from rougher runs with fewer k-points, on the structure relaxed from parallel spins. With the full k-points, and relaxed only where that promised a gain, this state lies 2.5 meV per Pa below parallel spins. Relaxing this order promised next to no gain, so its structure is the one to which the parallel start relaxed. The list leaves out the state without moments, which lies at +455.", "The f electrons can settle in several states here, and a plain start needn't reach the lowest. So after a first relaxation and search of the magnetic orders, the DFT code searched for it, on coarse settings and with no symmetry imposed. The r²SCAN structure and order were then found again, starting from that search's orbitals. A lower state may still exist, as in a larger cell. The starts and orders that this record tells of are the second search's. Each search of the orbitals was also tried with a negligible U, of 10⁻⁶ eV, which can change where it ends. The crystal isn't compared with competing phases, since their orbitals weren't searched in that way. The ground state wasn't run with spin–orbit coupling, since such a run can't be started from chosen orbitals here."]}}